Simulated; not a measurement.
{"title": "Hydrogen transfer between ligands, on α-cristobalite SiO₂(101) with 4.9 single silanols per nm²: first Zr(NEtMe)₄ binds at O–H and loses NEtMe as HNEtMe; and in this step one grafted NEtMe takes a hydrogen from another and leaves as HNEtMe", "sort": "hydrogen transfer between ligands", "process": "Steps of this sort occur in a precursor's thermal decomposition, as in chemical vapour deposition. These molecules and this surface are one of many combinations that were calculated for comparison, and need not be a working process.", "equation": "O–Zr(NEtMe)₃* → O–Zr(NEtMe)(NMeCHMe)* + HNEtMe", "notation": "A star marks what is bound to the surface. The atoms before a grafted atom count the surface's hydrogens that its ligands have taken, and it may be bonded to more. NEtMe is ethylmethylamido.", "surface": "α-cristobalite SiO₂(101) with 4.9 single silanols per nm², carrying the product of O–H* + Zr(NEtMe)₄ → O–Zr(NEtMe)₃* + HNEtMe. Its Zr atom is bonded to one O and one OH of the face's own", "molecules": ["Zr(NEtMe)₄, tetrakis(ethylmethylamido)zirconium (TEMAZ)", "HNEtMe, ethylmethylamine"], "series": [{"series": "on α-cristobalite SiO₂(101) with 4.9 single silanols per nm²: first M(NEtMe)₄ binds at O–H and loses NEtMe as HNEtMe; and in this step one grafted NEtMe takes a hydrogen from another and leaves as HNEtMe", "what_changes": "the central atom M", "here": "Zr"}, {"series": "on α-cristobalite SiO₂(101) with 4.9 single silanols per nm²: first ZrL₄ binds at O–H and loses L as HL; and in this step one grafted L takes a hydrogen from another and leaves as HL", "what_changes": "the ligand L", "here": "NEtMe"}], "method": {"slab": "The slab was cut from the bulk crystal, with two sheets of tetrahedra. Its lowest layers are held at the bulk's places, and their cut bonds are capped with H. Its top was annealed with the learned potential PET-MAD-S 1.6, and r²SCAN+rVV10 then chose among several forms. The cell has r²SCAN+rVV10's own lattice constants. For this record DFT relaxed all but the 40 held atoms of the slab's 148 (ZrSi₃₂C₉H₃₉N₃O₆₄), in a periodic cell of 12.86 by 12.86 Å at 99° (1.63 nm²) that is 25 Å high. Any DFT that went into making the slab beforehand, as for its lattice constants, was done in our DFT code, another plane-wave PAW code.", "dft": "Plane-wave PAW DFT in VASP 6.6.1, with a cutoff of 500 eV, the Γ point alone, Gaussian smearing of 0.01 eV and a dipole correction. Each gas is one molecule in a box, at the same cutoff. The PAW datasets are VASP's C_GW_new, H_GW, N_GW_new, O_GW_new, Si and Zr_sv_GW, whose projectors are applied in real space on slabs. Structures were converged on r²SCAN+rVV10's own forces, to 0.03 eV/Å unless a doubt says otherwise, by our optimiser, in which a learned potential only chooses the next point. Each energy is then a single point from a fresh start, with its total moment held at a whole number. Where a closed shell on a slab had orbitals that polarise easily, or a narrow gap, a start with opposed moments was tried too, and a triplet if that won, if the gap was narrow or, in r²SCAN+rVV10, if one atom had filled and empty levels close together. A molecule with a small gap was tried at other total moments. Other methods began from r²SCAN+rVV10's moments, and on a slab kept an open shell's total. The lowest state is given, and that search can miss a lower one. The values in HSE06-D3(BJ), rev-vdW-DF2 and RPBE are such single points on r²SCAN+rVV10's structures, and not those methods' own minima or saddles. RPBE has no dispersion term, so can put a state that dispersion binds, as it does a large adsorbed molecule, far too high. Short launches in RPBE start each run, seed its spins, and print the charges of r²SCAN+rVV10's orbitals, which they then hold still. Their energies and forces, of which VASP can warn, aren't used.", "search": "Paths were searched with the potential PET-MAD (PET-MAD-S 1.6, learned from r²SCAN without spin), with D3(BJ) added. From 6 choices of reacting atoms it relaxed 224 poses with the bonds half made, tried to climb from 32 of them to saddles, and drove the bonds from 20 other starts, and found 48 paths, repeats included. A second learned potential made 176 further searches for saddles. 7 of the lowest paths were then tried in DFT. The record gives one that runs downhill from the gas if there is one, and otherwise the lowest, preferring those without side reactions. Each saddle has a negative curvature in DFT, and was followed down on both sides. A lower path, or another reaction altogether, may exist.", "zero_point_terms": "They are harmonic, from the vibrations of 14 atoms at and around the reacting bonds, with all the others held. Each is for r²SCAN+rVV10's own states, and needn't suit a method whose value is between others. None is given for a value whose free molecule isn't wholly among those atoms. DFT's are from central differences of 0.03 Å, which soften the turning of an X–H, so that a free H₂'s or HF's reads up to about 200i cm⁻¹. "}, "known_errors": ["This sort of step hasn't been checked against measurements. Where 17 of our saddles' energies from the gas were set against experiments, mostly for small molecules on silicon and metals, r²SCAN+rVV10 was off by 0.38 eV on average (70% of their mean size), and too low in 16. On the same structures the error was 0.30 eV (55%) in rev-vdW-DF2, 0.28 eV (51%) in RPBE. These checks, and any counts of repeated searches, are from calculations in our DFT code, another code. On our DFT code's structures for 81 cases, VASP's barriers and energies differed from that code's by a mean 0.016 eV in r²SCAN+rVV10 (1.4% of their mean size), by 0.009 eV or less in HSE06-D3(BJ) and RPBE (under 1%), and by 0.031 eV in rev-vdW-DF2 (3%). In the 38 quickest of 64 cases that were repeated whole, r²SCAN+rVV10's values differed by a median 0.013 eV (1%). But three of those searches ended with another path or site, and had values up to fourfold, or 1.5 eV, apart.", "In 97 random steps of this kind, searched with one potential, a second search with twice the tries found a path more than 0.1 eV lower, or one with no barrier, in 16, where barriers averaged 0.9 eV. Three slower ones hadn't ended, and neither search can find a mechanism that wasn't among its routes.", "In our DFT code, a finer k-mesh moved barriers and reaction energies by under 0.01 eV on average (under 1%), and by 0.17 eV at most.", "Energies are electronic ones, extrapolated to no smearing, with no zero-point, thermal or entropy terms and no spin–orbit coupling. They hold for this slab and coverage, and the slab's size wasn't varied for this case."], "reacting_bonds": {"site_and_mechanism": "from a CH₂ bonded to one C and one N", "bonds_to_form": ["H121–N127", "Zr112–C114"], "bonds_to_break": ["C114–H121"], "bonds_free_to_break_or_stay": ["Zr112–N127"]}, "outcome": "One saddle was found on the path. The path's largest rise is from the surface before the step to the products apart.", "values": [{"quantity": "barrier", "definition": "The energy of the saddle less that of the surface before the step.", "eV": {"r²SCAN+rVV10": 1.31, "HSE06-D3(BJ)": 1.34, "rev-vdW-DF2": 1.26, "RPBE": 1.39}, "agreement": "The slab's 3 methods with dispersion span 0.08 eV, or 6% of r²SCAN+rVV10's value.", "zero_point_term_to_add_eV": {"r²SCAN+rVV10": -0.14}}, {"quantity": "reverse barrier, with further reactions", "definition": "The energy of the saddle less that of the path's end. It isn't that of the equation as written, since other bonds have changed too (in the path's end, H109–N115 formed).", "eV": {"r²SCAN+rVV10": 0.85, "HSE06-D3(BJ)": 0.87, "rev-vdW-DF2": 0.82, "RPBE": 0.71}, "agreement": "The slab's 3 methods with dispersion span 0.05 eV, or 6% of r²SCAN+rVV10's value.", "zero_point_term_to_add_eV": {"r²SCAN+rVV10": -0.21}}, {"quantity": "largest rise, with further reactions", "definition": "Each method's own largest rise from one state to a later one, between the reactants and the products, among the states that it calculated. In r²SCAN+rVV10 it's from the surface before the step to the products apart. It isn't that of the equation as written, since other bonds have changed too (in the surface after the step, H109–N115 formed).", "eV": {"r²SCAN+rVV10": 1.75, "HSE06-D3(BJ)": 1.67, "rev-vdW-DF2": 1.63, "RPBE": 1.39}, "agreement": "The slab's 3 methods with dispersion span 0.12 eV, or 7% of r²SCAN+rVV10's value."}, {"quantity": "reaction energy, with further reactions", "definition": "The energy of the products apart less that of the surface before the step. It's negative where the step releases energy. The surface after was relaxed from this path's end, and may not be in its lowest form. It isn't that of the equation as written, since other bonds have changed too (in the surface after the step, H109–N115 formed).", "eV": {"r²SCAN+rVV10": 1.75, "HSE06-D3(BJ)": 1.67, "rev-vdW-DF2": 1.63, "RPBE": 0.74}, "agreement": "The slab's 3 methods with dispersion agree on the sign, and span 0.12 eV, or 7% of r²SCAN+rVV10's value. RPBE, without dispersion, has the same sign as r²SCAN+rVV10."}, {"quantity": "reaction energy before anything leaves, with further reactions", "definition": "The energy of the path's end less that of the surface before the step. It isn't that of the equation as written, since other bonds have changed too (in the path's end, H109–N115 formed).", "eV": {"r²SCAN+rVV10": 0.46, "HSE06-D3(BJ)": 0.46, "rev-vdW-DF2": 0.43, "RPBE": 0.68}, "agreement": "The slab's 3 methods with dispersion agree on the sign, and span 0.03 eV, or 7% of r²SCAN+rVV10's value. RPBE, without dispersion, has the same sign as r²SCAN+rVV10.", "zero_point_term_to_add_eV": {"r²SCAN+rVV10": 0.07}}, {"quantity": "desorption energy of what leaves, with further reactions", "definition": "The energy of the products apart less that of the path's end. It includes the surface's relaxation afterwards, and no barrier to it was searched for. It isn't that of the equation as written, since other bonds have changed too (in the surface after the step, H109–N115 formed; in the path's end, H109–N115 formed).", "eV": {"r²SCAN+rVV10": 1.29, "HSE06-D3(BJ)": 1.21, "rev-vdW-DF2": 1.19, "RPBE": 0.06}, "agreement": "The slab's 3 methods with dispersion agree on the sign, and span 0.10 eV, or 8% of r²SCAN+rVV10's value. RPBE, without dispersion, has the same sign as r²SCAN+rVV10."}], "rate_constants": {"about": "log₁₀ of rates in s⁻¹ over one saddle at one site, by harmonic transition-state theory. Each takes its method's energies, and r²SCAN+rVV10's quantum vibrations of the atoms that the zero-point terms cover, with those under 50 cm⁻¹ raised to that. The spread is that of the methods with dispersion. It isn't the whole error, since tunnelling, other paths, anharmonic motion and the other atoms' entropy are left out. None is given where a barrier is too low for the theory, or from a molecule that the method binds by under 3kT. They haven't been checked against measurements, and aren't rates of growth or etching.", "tables": [{"of": "From the surface before the step over the saddle. The products lie above this saddle, so the whole step can be far slower.", "rates": [{"celsius": 100, "log10_per_second": {"r²SCAN+rVV10": -3.1, "HSE06-D3(BJ)": -3.4, "rev-vdW-DF2": -2.3, "RPBE": -4.1}, "spread_in_decades": 1.1}, {"celsius": 200, "log10_per_second": {"r²SCAN+rVV10": 0.3, "HSE06-D3(BJ)": 0.1, "rev-vdW-DF2": 0.9, "RPBE": -0.5}, "spread_in_decades": 0.8}, {"celsius": 300, "log10_per_second": {"r²SCAN+rVV10": 2.6, "HSE06-D3(BJ)": 2.4, "rev-vdW-DF2": 3.0, "RPBE": 1.9}, "spread_in_decades": 0.6}, {"celsius": 400, "log10_per_second": {"r²SCAN+rVV10": 4.1, "HSE06-D3(BJ)": 4.0, "rev-vdW-DF2": 4.5, "RPBE": 3.6}, "spread_in_decades": 0.5}]}]}, "notes": ["HSE06-D3(BJ)'s exact exchange is on VASP's coarser grid (PRECFOCK = Fast). "], "states": {"about": "All of these are r²SCAN+rVV10's, unless a key names another method. An atom's number is its place in the cell, and a bonded neighbour is any atom within about 1.3 times the sum of the covalent radii, which at a saddle can be a mere contact. Energies count from the surface before the step, with any arriving gas far away. An imaginary wavenumber is from DFT's curvature along a direction that the optimiser's model gave, so its size is roughly a lower limit. Stiff vibrations are the harmonic ones above 1300 cm⁻¹, of the atoms around the reacting bonds alone. A slab's gap and edges are those of the whole thin slab at its k-points, surface states and underside included, so they aren't the material's own. Where a molecule has no bound empty level, its LUMO is a state of its box. The dipole is the whole cell's, and is positive where its positive end is on top. Bader's charges are from VASP's smooth valence density, in basins that critic2 found, and in tests lay up to 0.23 e from those of our DFT code (about 6% of Si's, and 10% of H's). ", "in_order": [{"state": "the surface before the step", "is": "a minimum", "energy_eV": 0.0, "lengths_Å": {"H121–N127": 2.61, "Zr112–C114": 3.01, "C114–H121": 1.1, "Zr112–N127": 2.05}, "stiff_vibrations_per_cm": [1326, 1375, 1473, 2541, 2965, 3012], "bonded_neighbours_Å": {"Zr112": "O98 2.01, O104 2.56, N127 2.05, N139 2.05, N115 2.14", "C114": "H121 1.10, H120 1.10, N115 1.48, C113 1.52", "H121": "C114 1.10", "N127": "C128 1.45, C126 1.46, Zr112 2.05"}, "bader_charges_e": {"Zr112": 2.45, "C114": 0.37, "H121": -0.03, "N127": -1.28}, "gap_eV": {"r²SCAN+rVV10": 3.58, "HSE06-D3(BJ)": 4.35}, "band_edges_from_the_vacuum_eV": {"r²SCAN+rVV10": {"highest_filled": -4.76, "lowest_empty": -1.18}, "HSE06-D3(BJ)": {"highest_filled": -5.37, "lowest_empty": -1.02}}, "dipole_e_Å": 0.32}, {"state": "the path's start", "is": "a minimum", "energy_eV": 0.0, "lengths_Å": {"H121–N127": 2.61, "Zr112–C114": 3.01, "C114–H121": 1.1, "Zr112–N127": 2.05}}, {"state": "the saddle", "is": "a saddle", "energy_eV": 1.31, "lengths_Å": {"H121–N127": 1.34, "Zr112–C114": 2.38, "C114–H121": 1.46, "Zr112–N127": 2.25}, "angles_deg": {"C114–H121–N127": 163, "Zr112–N127–H121": 63, "H121–C114–Zr112": 58, "N127–Zr112–C114": 73}, "imaginary_wavenumber_per_cm": 1367, "stiff_vibrations_per_cm": [1310, 1354, 1526, 1813, 2265, 2919], "bonded_neighbours_Å": {"Zr112": "O98 2.02, O104 2.47, H121 2.03, N139 2.05, N115 2.09, N127 2.25, C114 2.38", "C114": "H120 1.10, N115 1.46, C113 1.52, Zr112 2.38", "H121": "N127 1.34, Zr112 2.03", "N127": "H121 1.34, C128 1.45, C126 1.46, Zr112 2.25"}, "bader_charges_e": {"Zr112": 2.43, "C114": 0.06, "H121": 0.3, "N127": -1.28}, "gap_eV": {"r²SCAN+rVV10": 3.13, "HSE06-D3(BJ)": 3.89}, "dipole_e_Å": 0.29}, {"state": "the path's end", "is": "a minimum", "energy_eV": 0.46, "lengths_Å": {"H121–N127": 1.02, "Zr112–C114": 2.26, "C114–H121": 2.47, "Zr112–N127": 2.42}, "stiff_vibrations_per_cm": [1341, 1445, 1568, 2632, 3003, 3436], "bonded_neighbours_Å": {"Zr112": "O98 2.00, O104 2.42, N139 2.05, N115 2.20, N127 2.42, C114 2.26", "C114": "H120 1.10, N115 1.46, C113 1.51, Zr112 2.26", "H121": "N127 1.02", "N127": "H121 1.02, C128 1.47, C126 1.49, Zr112 2.42"}, "bader_charges_e": {"Zr112": 2.36, "C114": 0.05, "H121": 0.45, "N127": -1.19}, "gap_eV": {"r²SCAN+rVV10": 3.95, "HSE06-D3(BJ)": 4.66}, "dipole_e_Å": 0.8, "other_bonds_since_the_reactants": "H109–N115 formed, and O105–H109 parted"}, {"state": "the surface after the step", "is": "a minimum", "lengths_Å": {"Zr112–C114": 2.21}, "stiff_vibrations_per_cm": [1337, 1564, 2539, 3003], "bonded_neighbours_Å": {"Zr112": "O98 1.97, O104 2.30, N139 2.03, N115 2.19, C114 2.21", "C114": "H120 1.10, N115 1.47, C113 1.51, Zr112 2.21"}, "bader_charges_e": {"Zr112": 2.32, "C114": 0.03}, "gap_eV": {"r²SCAN+rVV10": 3.79, "HSE06-D3(BJ)": 4.64}, "band_edges_from_the_vacuum_eV": {"r²SCAN+rVV10": {"highest_filled": -5.21, "lowest_empty": -1.42}, "HSE06-D3(BJ)": {"highest_filled": -5.81, "lowest_empty": -1.17}}, "dipole_e_Å": 0.45, "other_bonds_since_the_reactants": "H109–N115 formed, and O105–H109 parted"}, {"state": "the leaving gas", "is": "a molecule of C₃H₉N", "lengths_Å": {"H121–N127": 1.02}, "stiff_vibrations_per_cm": [1469, 3464], "bonded_neighbours_Å": {"H121": "N127 1.02", "N127": "H121 1.02, C128 1.45, C126 1.46"}, "bader_charges_e": {"H121": 0.38, "N127": -1.13}, "homo_lumo_gap_eV": {"r²SCAN+rVV10": 5.1, "HSE06-D3(BJ)": 5.58}}]}, "structures": {"about": "Positions in Å of the reacting groups and the atoms that hold them, with the vacuum along +z. The slab is periodic in its plane, so two bonded atoms may be printed a cell apart. The minima and saddles are r²SCAN+rVV10's.", "the path's start": "O98 1.54 11.29 13.79; O104 4.64 11.68 14.20; Zr112 2.44 11.77 15.51; C113 1.75 15.34 17.46; C114 2.75 14.21 17.26; N115 2.93 13.84 15.84; H120 3.73 14.49 17.68; H121 2.41 13.34 17.83; C125 -1.53 11.17 15.73; C126 -0.48 12.24 16.05; N127 0.74 11.72 16.65; C128 0.56 11.21 17.99; H129 -1.89 10.67 16.64; H130 -1.10 10.41 15.07; H131 -2.39 11.62 15.23; H132 -0.22 12.75 15.12; H133 -0.93 13.00 16.72; H134 0.13 11.99 18.66; H135 1.52 10.90 18.41; H136 -0.12 10.35 18.03; N139 3.55 10.43 16.59", "the saddle": "O98 1.50 11.25 13.86; O104 4.62 11.60 14.15; Zr112 2.56 11.69 15.51; C113 1.57 14.63 17.47; C114 2.53 13.57 16.97; N115 2.97 13.74 15.58; H120 3.39 13.48 17.65; H121 1.56 12.49 17.08; C125 -1.42 10.86 15.69; C126 -0.52 11.95 16.26; N127 0.74 11.47 16.80; C128 0.61 10.64 17.98; H129 -1.73 10.16 16.47; H130 -0.89 10.30 14.92; H131 -2.32 11.29 15.25; H132 -0.29 12.68 15.47; H133 -1.08 12.51 17.04; H134 -0.09 11.08 18.71; H135 1.59 10.55 18.47; H136 0.26 9.62 17.77; N139 3.67 10.30 16.54", "the path's end": "O98 1.49 11.25 13.85; O104 4.62 11.62 14.14; Zr112 2.59 11.66 15.45; C113 1.31 14.32 17.30; C114 2.45 13.47 16.80; N115 3.00 13.83 15.50; H120 3.27 13.42 17.54; H121 0.27 12.31 16.61; C125 -0.78 9.36 15.43; C126 -0.78 10.83 15.75; N127 0.43 11.32 16.48; C128 0.53 10.75 17.84; H129 -0.73 8.74 16.33; H130 0.05 9.09 14.77; H131 -1.70 9.11 14.91; H132 -0.84 11.42 14.83; H133 -1.67 11.08 16.36; H134 -0.42 10.82 18.38; H135 1.30 11.29 18.39; H136 0.83 9.70 17.79; N139 3.66 10.28 16.53"}, "notes_on_the_results": {"doubts": ["By the path's end, H109–N115 formed, and O105–H109 parted too. The equation doesn't show that, and the energies include it."]}, "run_times": ["search for the lowest product with the learned potential PET-MAD and D3(BJ), 2 runs (148 to 161 atoms): 625 to 1,404 s each on 16 vCPUs (AMD EPYC, Intel Xeon).", "first guesses at the step's saddles with the learned potential PET-MAD and D3(BJ), 2 runs (148 to 161 atoms): 638 to 846 s each on 16 vCPUs (AMD EPYC, Intel Xeon).", "relaxations with a learned potential, and not DFT, 2 runs (135 to 148 atoms): 32 to 65 s each on one shared H100.", "checks of the proposed structures with the learned potential PET-MAD and D3(BJ), 3 runs (148 to 161 atoms): 75 to 268 s each on 8 vCPUs (AMD EPYC, Intel Xeon).", "r²SCAN+rVV10 relaxation in VASP, with the learned potential PET-MAD choosing the steps (112 atoms): 765 s on 16 vCPUs (AMD EPYC).", "r²SCAN+rVV10 single point in VASP, after a rough start in RPBE, 15 runs (112 to 148 atoms): 283 to 1,116 s each on 32 vCPUs (AMD EPYC, Intel Xeon).", "r²SCAN+rVV10 relaxation of a molecule in VASP, with the learned potential PET-MAD choosing the steps, 3 runs (13 to 49 atoms): 159 to 4,454 s each on 8 vCPUs (AMD EPYC).", "r²SCAN+rVV10 single point of a molecule in VASP, after a rough start in RPBE, 3 runs (13 to 49 atoms): 161 to 6,164 s each on 8 vCPUs (AMD EPYC, Intel Xeon).", "r²SCAN+rVV10 relaxation in VASP, with the learned potential PET-MAD choosing the steps, 11 runs (135 to 148 atoms): 643 to 2,540 s each on 32 vCPUs (AMD EPYC, Intel Xeon).", "search for the step's paths with the learned potential PET-MAD and D3(BJ) (148 atoms): 4,434 s on 16 vCPUs (AMD EPYC).", "searches for saddles and their ends with a learned potential, and not DFT, 3 runs (148 atoms): 22 to 79 s each on one shared H100.", "turning groups about their bonds, with no energies: 3 s on 4 vCPUs (AMD EPYC).", "r²SCAN+rVV10 search for saddles and their ends in VASP, with the learned potential PET-MAD choosing the steps (148 atoms): 11,692 s on 32 vCPUs (Intel Xeon).", "rev-vdW-DF2 single point of a molecule in VASP, after a rough start in RPBE (13 atoms): 60 s on 8 vCPUs (Intel Xeon).", "RPBE single point of a molecule in VASP, after a rough start in RPBE (13 atoms): 57 s on 8 vCPUs (AMD EPYC).", "HSE06-D3(BJ) single point of a molecule in VASP, after a rough start in RPBE (13 atoms): 76 s on 8 vCPUs (AMD EPYC).", "rev-vdW-DF2 single point in VASP, after a rough start in RPBE, 4 runs (135 to 148 atoms): 411 to 504 s each on 16 vCPUs (AMD EPYC, Intel Xeon).", "RPBE single point in VASP, after a rough start in RPBE, 4 runs (135 to 148 atoms): 402 to 701 s each on 16 vCPUs (AMD EPYC).", "HSE06-D3(BJ) single point in VASP, after a rough start in RPBE, 4 runs (135 to 148 atoms): 1,563 to 2,389 s each on 32 vCPUs (AMD EPYC).", "r²SCAN+rVV10 force constants by finite differences in VASP, 4 runs (135 to 148 atoms): 6,750 to 14,799 s each on 32 vCPUs (AMD EPYC, Intel Xeon).", "r²SCAN+rVV10 force constants by finite differences in VASP (13 atoms): 975 s on 8 vCPUs (Intel Xeon)."]}